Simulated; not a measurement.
{"formula": "Cu2CdGeSe2S2", "space_group": "Fmm2", "property": "electric field gradients and quadrupole couplings", "method": {"name": "r²SCAN", "program": "dft", "known_error": "In our tests on 74 crystals, 83 quadrupole couplings of various elements lay typically 10% from the measured ones, and within 25% four times in five, though small ones can be far off."}, "notes": ["The gradients are for atoms at rest. Vzz is the tensor's principal value of largest size. A coupling is the size of eQVzz/h, for the isotope's tabulated quadrupole moment Q (Stone, IAEA, INDC(NDS)-0833, 2021).", "The remaining notes are on the crystal's structure and ground state.", "r²SCAN puts Cu's and Ag's filled d levels too high, so such a compound's gap is typically 0.6 to 1.1 eV too narrow, and can close."], "values": {"sites": {"Cu": {"Vzz_1e21_V_per_m2": 1.78, "asymmetry": 0.31, "Vzz_axis": "at 85° to its shortest bond (to S)", "isotope": "63Cu", "quadrupole_coupling_size_MHz": 9.45, "highest_NQR_line_MHz": 4.8}, "Cd": {"Vzz_1e21_V_per_m2": 4.79, "asymmetry": 0.05}, "Ge": {"Vzz_1e21_V_per_m2": 0.73, "asymmetry": 0.49, "isotope": "73Ge", "quadrupole_coupling_size_MHz": 3.45, "highest_NQR_line_MHz": 0.564}, "Se": {"Vzz_1e21_V_per_m2": 28.3, "asymmetry": 0.4}, "S": {"Vzz_1e21_V_per_m2": 11.8, "asymmetry": 0.01, "isotope": "33S", "quadrupole_coupling_size_MHz": 19.8, "highest_NQR_line_MHz": 9.88}}}, "structure": {"cell": {"a": 7.944, "b": 7.976, "c": 10.792}, "sites": [["Cu", "8b", 0.25, 0.25, 0], ["Cd", "4a", 0, 0, 0.228], ["Ge", "4a", 0, 0, 0.7329], ["Se", "8c", 0, 0.2324, 0.8714], ["S", "8d", 0.2248, 0, 0.6024]], "relaxed_in": "r²SCAN", "starting_structure": "a calculated one from the Open Quantum Materials Database"}, "ground_state": {"method": "r²SCAN", "program": "dft", "energy_above_hull_meV_per_atom": 16, "magnetic_order": "none"}, "notes_on_the_results": {"notes": ["By Löwdin's projections, Cu's d orbitals hold 9.81 electrons, and dxy + dx²−y² − (dxz + dyz)/2 − dz² is 0.00, with z along the axis of Vzz. These counts move charge from anions to cations, so they compare only between sites with like neighbours, and to about 0.03 electron. A positive imbalance makes Vzz more positive, but uneven p orbitals, which aren't counted, often outweigh it."]}, "run_times": {"this_property": ["r²SCAN single point with electric field gradients (8 atoms, 245 k-points): 12 s on 4 vCPUs (AMD EPYC).", "r²SCAN single point (8 atoms, 245 k-points): 18 s on 4 vCPUs (AMD EPYC).", "Together these used 2.0 vCPU-minutes."]}}